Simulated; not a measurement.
{"material": "GaAs/Hg₀.₅Zn₀.₅S on GaAs(110)", "family": "junctions between semiconductors of different families", "design": {"substrate": "GaAs", "face": "110", "first": "GaAs", "second": "Hg0.5Zn0.5S"}, "junction": "GaAs/Hg₀.₅Zn₀.₅S on GaAs(110)", "substrate": "GaAs", "face": "110", "method": "VASP. Each layer is strained to the substrate's lattice and relaxed in r²SCAN+rVV10. Its band edges are HSE06's, plus the shift that spin–orbit coupling gives the valence edge in r²SCAN. A superlattice of the two, relaxed in r²SCAN, lines them up. An alloy's conduction edge is the centre of its lowest unfolded valley. Its valence edge comes from the centre of its cell's three top levels, split again by the standard three-band formula, with its parents' calculated splitting under this strain and the cell's own strength of spin–orbit coupling.", "check_against_measurements": {"summary": "Against 14 measured junctions between families, the barrier for holes missed by 0.38 eV on average and by up to 0.75. Ten have germanium or its tin alloy as one side, six of them from one laboratory, and all ten steps came out too large in size. Only two join a III–V to a II–VI, and both came out about 0.2 eV too small. The other two, with silicon and copper chloride, came out 0.6 eV too small, and silicon-rich layers were left out of these rules after that was seen. Ten were measured on (001), where the offset depends on the interface's make-up, and all were calculated on (110). Barriers for electrons missed by 0.34 on average, their changes were no better than predicting none, and the gaps weren't scored.", "properties": {"barrier for holes": {"bar": "missed, with values 0.38 eV off on average against a bar of 0.34, though its error in a change is 0.17 where predicting no change has 0.49", "least_change_taken_as_resolved": "0.65 eV"}}, "failed": {"barrier for electrons": "an error in a change of 0.34 eV, against a bar of 0.17 and 0.33 for predicting no change"}}, "limits": "The atoms are at rest and the interfaces abrupt. Each layer is taken as coherent and uniform, whether or not it could be grown so. This method's gaps are mostly too small, by up to about 0.3 eV in cubic III–V compounds, 0.5 in cubic II–VI ones and 0.9 in ZnO, so it can close a narrow gap that is really open. Real interfaces between families mix and dope each other, which is left out. Against the centre of the top levels in cells of 256 atoms, in r²SCAN without spin–orbit coupling, an alloy's valence edge was mostly within 0.04 eV, but up to 0.12 too low in alloys of very unlike anions, whose highest, partly localised level lay up to 0.18 above it. The small cell also mixes the valleys, so the conduction edge can lie 0.3 eV above the cell's lowest level, and is then uncertain by about 0.1.", "definition": "A barrier is the step in energy that a carrier meets in passing from the first layer into the second, as the mean of the superlattice's two interfaces. For electrons it is the second layer's conduction edge less the first's, and for holes the first layer's valence edge less the second's.", "barriers_eV": {"HSE06": {"electrons": -0.752, "holes": 0.931}, "HSE06 with spin–orbit coupling": {"electrons": -0.752, "holes": 1.021}}, "alignment_as_calculated": "of type II, with electrons in the second layer and holes in the first, whose edges lie 0.55 eV apart (within the method's error of touching)", "first_layer": {"material": "GaAs", "cell": "four atoms", "unstrained_a_by_Vegards_law_A": 5.651, "mean_strain_in_plane_percent": 0.0, "strain_along_growth_axis_percent": -0.0, "mean_tensile_stress_in_plane_GPa": -0.0, "mean_bond_lengths_A": {"Ga–As": 2.447}, "band_gap_eV": {"HSE06": 1.412, "HSE06 with spin–orbit coupling": 1.304}, "HSE06_valleys_above_conduction_edge_eV": {"Γ": [-0.0], "L": [0.35, 0.35, 0.35, 0.35], "Δ": [0.62, 0.62, 0.62], "X": [0.65, 0.65, 0.65]}, "r2SCAN_splitting_of_top_two_valence_bands_eV": 0.0, "structure_before_relaxing": {"cell_A": [[3.996, 0.0, 0.0], [0.0, 5.651, 0.0], [0.0, 0.0, 3.996]], "symbols": ["Ga", "As", "Ga", "As"], "positions_A": [[0.0, 0.0, 0.999], [0.0, 1.413, 2.997], [1.998, 2.826, 2.997], [1.998, 4.238, 0.999]]}, "structure_after_relaxing": {"cell_A": [[3.996, 0.0, 0.0], [0.0, 5.651, 0.0], [0.0, 0.0, 3.996]], "symbols": ["Ga", "As", "Ga", "As"], "positions_A": [[0.0, 0.0, 0.999], [0.0, 1.413, 2.997], [1.998, 2.826, 2.997], [1.998, 4.238, 0.999]]}}, "second_layer": {"material": "Hg0.5Zn0.5S", "cell": "one special quasirandom structure of 32 atoms", "unstrained_a_by_Vegards_law_A": 5.64, "mean_strain_in_plane_percent": 0.2, "strain_along_growth_axis_percent": -0.59, "mean_tensile_stress_in_plane_GPa": 0.4, "mean_bond_lengths_A": {"Hg–S": 2.55, "Zn–S": 2.343}, "band_gap_eV": {"HSE06": 1.592, "HSE06 with spin–orbit coupling": 1.574}, "HSE06_valleys_above_conduction_edge_eV": {"Γ": [0.0], "L": [1.58, 1.61, 1.65, 1.64], "X": [2.54, 2.54, 2.47], "Δ": [2.6, 2.6, 2.47]}, "splitting_of_top_two_valence_bands_from_its_parents_under_this_strain_eV": 0.01, "small_cells_own_highest_level_above_the_valence_edge_eV": 0.052, "structure_before_relaxing": {"cell_A": [[7.992, 0.0, 0.0], [0.0, 11.302, 0.0], [0.0, 0.0, 7.967]], "symbols": ["Hg", "S", "Hg", "S", "Zn", "S", "Hg", "S", "Hg", "S", "Hg", "S", "Hg", "S", "Zn", "S", "Zn", "S", "Hg", "S", "Zn", "S", "Zn", "S", "Hg", "S", "Zn", "S", "Zn", "S", "Zn", "S"], "positions_A": [[0.0, 0.0, 0.996], [0.0, 1.413, 2.988], [1.998, 2.826, 2.988], [1.998, 4.238, 0.996], [0.0, 0.0, 4.979], [0.0, 1.413, 6.971], [1.998, 2.826, 6.971], [1.998, 4.238, 4.979], [0.0, 5.651, 0.996], [0.0, 7.064, 2.988], [1.998, 8.476, 2.988], [1.998, 9.889, 0.996], [0.0, 5.651, 4.979], [0.0, 7.064, 6.971], [1.998, 8.476, 6.971], [1.998, 9.889, 4.979], [3.996, 0.0, 0.996], [3.996, 1.413, 2.988], [5.994, 2.826, 2.988], [5.994, 4.238, 0.996], [3.996, 0.0, 4.979], [3.996, 1.413, 6.971], [5.994, 2.826, 6.971], [5.994, 4.238, 4.979], [3.996, 5.651, 0.996], [3.996, 7.064, 2.988], [5.994, 8.476, 2.988], [5.994, 9.889, 0.996], [3.996, 5.651, 4.979], [3.996, 7.064, 6.971], [5.994, 8.476, 6.971], [5.994, 9.889, 4.979]]}, "structure_after_relaxing": {"cell_A": [[7.992, 0.0, 0.0], [0.0, 11.302, 0.0], [0.0, 0.0, 7.929]], "symbols": ["Hg", "S", "Hg", "S", "Zn", "S", "Hg", "S", "Hg", "S", "Hg", "S", "Hg", "S", "Zn", "S", "Zn", "S", "Hg", "S", "Zn", "S", "Zn", "S", "Hg", "S", "Zn", "S", "Zn", "S", "Zn", "S"], "positions_A": [[-0.066, -0.092, 0.938], [0.0, 1.258, 3.098], [2.069, 2.736, 3.033], [1.998, 4.246, 0.994], [-0.043, -0.074, 4.989], [-0.133, 1.406, 6.791], [2.065, 2.69, 6.907], [2.131, 4.392, 4.973], [-0.061, 5.724, 0.926], [-0.124, 7.232, 2.975], [2.057, 8.549, 3.03], [2.126, 9.893, 0.857], [-0.059, 5.67, 4.998], [0.001, 7.379, 6.92], [2.03, 8.554, 6.89], [1.997, 10.046, 5.099], [4.034, -0.089, 0.948], [4.012, 1.099, 2.97], [5.947, 2.784, 3.03], [5.975, 4.095, 0.862], [4.037, -0.083, 4.992], [4.153, 1.247, 6.936], [5.956, 2.744, 6.907], [5.832, 4.243, 5.113], [4.029, 5.779, 0.928], [4.151, 7.084, 3.11], [5.966, 8.549, 3.024], [5.843, 9.74, 0.99], [4.023, 5.732, 5.003], [3.996, 7.245, 6.785], [5.965, 8.551, 6.889], [5.994, 9.898, 4.958]]}}, "superlattice_before_relaxing": {"cell_A": [[7.992, 0.0, 0.0], [0.0, 11.302, 0.0], [0.0, 0.0, 31.841]], "symbols": ["Ga", "As", "Ga", "As", "Ga", "As", "Ga", "As", "Ga", "As", "Ga", "As", "Ga", "As", "Ga", "As", "Ga", "As", "Ga", "As", "Ga", "As", "Ga", "As", "Ga", "As", "Ga", "As", "Ga", "As", "Ga", "As", "Ga", "As", "Ga", "As", "Ga", "As", "Ga", "As", "Ga", "As", "Ga", "As", "Ga", "As", "Ga", "As", "Ga", "As", "Ga", "As", "Ga", "As", "Ga", "As", "Ga", "As", "Ga", "As", "Ga", "As", "Ga", "As", "Hg", "S", "Hg", "S", "Zn", "S", "Hg", "S", "Hg", "S", "Hg", "S", "Hg", "S", "Zn", "S", "Zn", "S", "Hg", "S", "Zn", "S", "Zn", "S", "Hg", "S", "Zn", "S", "Zn", "S", "Zn", "S", "Hg", "S", "Hg", "S", "Zn", "S", "Hg", "S", "Hg", "S", "Hg", "S", "Hg", "S", "Zn", "S", "Zn", "S", "Hg", "S", "Zn", "S", "Zn", "S", "Hg", "S", "Zn", "S", "Zn", "S", "Zn", "S"], "positions_A": [[0.0, 0.0, 0.999], [0.0, 1.413, 2.997], [1.998, 2.826, 2.997], [1.998, 4.238, 0.999], [0.0, 0.0, 4.995], [0.0, 1.413, 6.993], [1.998, 2.826, 6.993], [1.998, 4.238, 4.995], [0.0, 0.0, 8.991], [0.0, 1.413, 10.989], [1.998, 2.826, 10.989], [1.998, 4.238, 8.991], [0.0, 0.0, 12.987], [0.0, 1.413, 14.984], [1.998, 2.826, 14.984], [1.998, 4.238, 12.987], [0.0, 5.651, 0.999], [0.0, 7.064, 2.997], [1.998, 8.476, 2.997], [1.998, 9.889, 0.999], [0.0, 5.651, 4.995], [0.0, 7.064, 6.993], [1.998, 8.476, 6.993], [1.998, 9.889, 4.995], [0.0, 5.651, 8.991], [0.0, 7.064, 10.989], [1.998, 8.476, 10.989], [1.998, 9.889, 8.991], [0.0, 5.651, 12.987], [0.0, 7.064, 14.984], [1.998, 8.476, 14.984], [1.998, 9.889, 12.987], [3.996, 0.0, 0.999], [3.996, 1.413, 2.997], [5.994, 2.826, 2.997], [5.994, 4.238, 0.999], [3.996, 0.0, 4.995], [3.996, 1.413, 6.993], [5.994, 2.826, 6.993], [5.994, 4.238, 4.995], [3.996, 0.0, 8.991], [3.996, 1.413, 10.989], [5.994, 2.826, 10.989], [5.994, 4.238, 8.991], [3.996, 0.0, 12.987], [3.996, 1.413, 14.984], [5.994, 2.826, 14.984], [5.994, 4.238, 12.987], [3.996, 5.651, 0.999], [3.996, 7.064, 2.997], [5.994, 8.476, 2.997], [5.994, 9.889, 0.999], [3.996, 5.651, 4.995], [3.996, 7.064, 6.993], [5.994, 8.476, 6.993], [5.994, 9.889, 4.995], [3.996, 5.651, 8.991], [3.996, 7.064, 10.989], [5.994, 8.476, 10.989], [5.994, 9.889, 8.991], [3.996, 5.651, 12.987], [3.996, 7.064, 14.984], [5.994, 8.476, 14.984], [5.994, 9.889, 12.987], [7.926, 11.21, 16.922], [0.0, 1.258, 19.081], [2.069, 2.736, 19.016], [1.998, 4.246, 16.978], [7.948, 11.228, 20.973], [7.859, 1.406, 22.774], [2.065, 2.69, 22.891], [2.131, 4.392, 20.956], [7.931, 5.724, 16.909], [7.867, 7.232, 18.959], [2.057, 8.549, 19.014], [2.126, 9.893, 16.841], [7.933, 5.67, 20.982], [0.001, 7.379, 22.904], [2.03, 8.554, 22.873], [1.997, 10.046, 21.083], [4.034, 11.213, 16.931], [4.012, 1.099, 18.954], [5.947, 2.784, 19.014], [5.975, 4.095, 16.845], [4.037, 11.219, 20.975], [4.153, 1.247, 22.919], [5.956, 2.744, 22.89], [5.832, 4.243, 21.096], [4.029, 5.779, 16.911], [4.151, 7.084, 19.094], [5.966, 8.549, 19.007], [5.843, 9.74, 16.974], [4.023, 5.732, 20.986], [3.996, 7.245, 22.768], [5.965, 8.551, 22.873], [5.994, 9.898, 20.941], [7.926, 11.21, 24.851], [0.0, 1.258, 27.01], [2.069, 2.736, 26.945], [1.998, 4.246, 24.907], [7.948, 11.228, 28.902], [7.859, 1.406, 30.703], [2.065, 2.69, 30.82], [2.131, 4.392, 28.885], [7.931, 5.724, 24.838], [7.867, 7.232, 26.888], [2.057, 8.549, 26.943], [2.126, 9.893, 24.77], [7.933, 5.67, 28.91], [0.001, 7.379, 30.833], [2.03, 8.554, 30.802], [1.997, 10.046, 29.012], [4.034, 11.213, 24.86], [4.012, 1.099, 26.883], [5.947, 2.784, 26.943], [5.975, 4.095, 24.774], [4.037, 11.219, 28.904], [4.153, 1.247, 30.848], [5.956, 2.744, 30.819], [5.832, 4.243, 29.025], [4.029, 5.779, 24.84], [4.151, 7.084, 27.023], [5.966, 8.549, 26.936], [5.843, 9.74, 24.903], [4.023, 5.732, 28.915], [3.996, 7.245, 30.697], [5.965, 8.551, 30.802], [5.994, 9.898, 28.87]]}, "superlattice_after_relaxing": {"cell_A": [[7.992, 0.0, 0.0], [0.0, 11.302, 0.0], [0.0, 0.0, 31.841]], "symbols": ["Ga", "As", "Ga", "As", "Ga", "As", "Ga", "As", "Ga", "As", "Ga", "As", "Ga", "As", "Ga", "As", "Ga", "As", "Ga", "As", "Ga", "As", "Ga", "As", "Ga", "As", "Ga", "As", "Ga", "As", "Ga", "As", "Ga", "As", "Ga", "As", "Ga", "As", "Ga", "As", "Ga", "As", "Ga", "As", "Ga", "As", "Ga", "As", "Ga", "As", "Ga", "As", "Ga", "As", "Ga", "As", "Ga", "As", "Ga", "As", "Ga", "As", "Ga", "As", "Hg", "S", "Hg", "S", "Zn", "S", "Hg", "S", "Hg", "S", "Hg", "S", "Hg", "S", "Zn", "S", "Zn", "S", "Hg", "S", "Zn", "S", "Zn", "S", "Hg", "S", "Zn", "S", "Zn", "S", "Zn", "S", "Hg", "S", "Hg", "S", "Zn", "S", "Hg", "S", "Hg", "S", "Hg", "S", "Hg", "S", "Zn", "S", "Zn", "S", "Hg", "S", "Zn", "S", "Zn", "S", "Hg", "S", "Zn", "S", "Zn", "S", "Zn", "S"], "positions_A": [[-0.025, 0.036, 0.976], [-0.005, 1.55, 2.918], [1.997, 2.963, 3.012], [1.991, 4.455, 1.089], [0.003, 0.147, 4.932], [0.002, 1.555, 6.936], [2.0, 2.963, 6.993], [1.998, 4.371, 5.004], [0.0, 0.142, 8.927], [0.0, 1.567, 10.91], [1.999, 2.974, 10.978], [1.999, 4.386, 8.978], [0.001, 0.15, 12.89], [0.002, 1.591, 14.836], [2.056, 2.889, 14.964], [2.008, 4.373, 12.996], [-0.053, 5.777, 1.019], [-0.01, 7.216, 2.987], [1.998, 8.627, 2.968], [1.999, 9.974, 0.95], [-0.0, 5.782, 4.963], [0.0, 7.211, 6.947], [2.0, 8.622, 6.96], [1.999, 10.034, 4.966], [-0.001, 5.794, 8.932], [0.001, 7.2, 10.926], [1.998, 8.617, 10.955], [1.998, 10.032, 8.959], [0.002, 5.787, 12.914], [0.01, 7.284, 14.831], [2.024, 8.63, 14.9], [2.008, 10.065, 12.931], [4.011, 0.037, 0.98], [4.0, 1.556, 2.919], [5.995, 2.982, 2.957], [5.996, 4.302, 0.906], [3.994, 0.15, 4.939], [3.995, 1.55, 6.954], [5.993, 2.962, 6.967], [5.993, 4.372, 4.97], [3.998, 0.142, 8.957], [3.999, 1.568, 10.952], [5.996, 2.977, 10.97], [5.995, 4.382, 8.962], [3.998, 0.182, 12.961], [4.004, 1.429, 15.05], [5.945, 2.886, 14.952], [5.987, 4.377, 12.99], [4.043, 5.758, 0.985], [4.003, 7.213, 2.954], [5.992, 8.631, 2.997], [5.985, 9.93, 0.95], [3.996, 5.785, 4.943], [3.997, 7.208, 6.934], [5.993, 8.622, 6.973], [5.992, 10.045, 4.983], [3.999, 5.794, 8.925], [3.998, 7.21, 10.912], [5.997, 8.619, 10.98], [5.995, 10.031, 8.977], [3.998, 5.785, 12.884], [4.0, 7.239, 14.822], [5.982, 8.617, 14.951], [5.989, 10.062, 12.973], [7.927, 11.34, 16.819], [0.005, 1.079, 19.163], [2.059, 2.558, 19.001], [2.002, 4.074, 16.946], [7.948, 11.056, 21.05], [7.857, 1.247, 22.84], [2.057, 2.555, 22.883], [2.133, 4.233, 20.935], [7.967, 5.693, 16.782], [7.857, 7.056, 18.973], [2.033, 8.36, 19.037], [2.097, 9.809, 16.883], [7.936, 5.516, 21.006], [0.003, 7.211, 22.943], [2.031, 8.392, 22.905], [1.997, 9.872, 21.11], [4.019, 11.16, 16.94], [4.01, 0.94, 19.021], [5.963, 2.59, 19.062], [5.988, 4.033, 16.955], [4.035, 11.051, 21.028], [4.147, 1.101, 22.955], [5.955, 2.594, 22.926], [5.833, 4.088, 21.127], [4.01, 5.745, 16.855], [4.145, 6.936, 19.135], [5.968, 8.389, 19.03], [5.882, 9.7, 17.024], [4.026, 5.58, 21.02], [3.994, 7.072, 22.824], [5.963, 8.38, 22.904], [5.993, 9.731, 20.977], [7.928, 11.067, 24.931], [0.004, 1.094, 27.106], [2.078, 2.565, 26.957], [1.988, 4.083, 24.925], [7.958, 11.073, 29.008], [7.872, 1.279, 30.823], [2.019, 2.794, 31.025], [2.144, 4.245, 28.865], [7.931, 5.579, 24.895], [7.862, 7.089, 26.947], [2.049, 8.405, 26.964], [2.123, 9.741, 24.797], [7.956, 5.508, 28.951], [-0.002, 7.151, 30.965], [2.021, 8.437, 30.921], [1.998, 9.86, 29.068], [4.033, 11.055, 24.883], [4.014, 0.928, 26.911], [5.949, 2.614, 26.951], [5.971, 3.95, 24.808], [4.03, 11.062, 28.938], [4.105, 1.235, 30.797], [5.965, 2.704, 30.894], [5.844, 4.101, 29.017], [4.01, 5.623, 24.918], [4.151, 6.953, 27.092], [5.965, 8.414, 26.961], [5.847, 9.588, 24.927], [4.028, 5.583, 28.971], [3.999, 7.055, 30.846], [5.972, 8.444, 30.868], [5.997, 9.739, 28.905]]}, "run_times": ["r²SCAN+rVV10 relaxation of a strained layer in VASP, 2 runs (4 to 32 atoms): 31 to 2,337 s each on 16 vCPUs (AMD EPYC).", "r²SCAN and HSE06 levels of a strained layer in VASP, 2 runs (4 to 32 atoms): 118 to 1,295 s each on 16 vCPUs (AMD EPYC).", "r²SCAN levels of a strained layer, without and with spin–orbit coupling, in VASP, 2 runs (4 to 32 atoms): 30 to 445 s each on 16 vCPUs (AMD EPYC).", "r²SCAN relaxation of the superlattice in VASP, 2 runs (128 atoms): 2,702 to 7,002 s each on 60 vCPUs (AMD EPYC)."]}